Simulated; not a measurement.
{"formula": "NaBiGeS3", "space_group": "P2_1/m", "property": "refractive index and optical absorption", "method": {"name": "r²SCAN with spin–orbit coupling, by independent particles, with the shift that would give HSE06's gap without the coupling, and without excitons, local fields or phonons", "program": "dft", "known_error": "In our tests it missed 15 measured gaps of compounds of Tl, Pb or Bi by 0.4 eV on average, mostly too low, and eight refractive indices were 4% too high."}, "notes": ["Each transition is smeared by 0.1 eV, which limits how well an onset is placed.", "Local fields would lower the index and the absorption most for light polarised perpendicular to its layers. In our tests on four layered semiconductors, that index less the one within the layers was 0.2 to 0.6 too high, so a large birefringence may be half the real one, and a small one many times too small or of the wrong sign.", "The remaining notes are on the crystal's structure and ground state.", "Without spin–orbit coupling, the gap in r²SCAN+rVV10 of a compound of Pb, Bi or Po can be far wider than the real one, as it is in PbTe and Bi₂Te₃.", "With spin–orbit coupling a gap in r²SCAN+rVV10 is usually too narrow, so it needn't be nearer the real one than the gap without."], "caution": "Some of these results are doubtful; see the notes after them.", "values": {"refractive_index_at_long_wavelengths": 2.98, "electronic_permittivity": 8.95, "refractive_index_at_589_nm": 3.52, "refractive_index_at_589_nm_by_polarisation": {"at 36° from a": 2.96, "at 52° from c": 3.51, "along b": 4.09}, "birefringence_at_long_wavelengths": 0.59, "birefringence_at_589_nm": 1.129, "abbe_number": null, "onset_of_direct_absorption_at_1_per_μm_eV": 1.58, "onset_above_band_gap_eV": 0.27, "onset_of_direct_absorption_at_10_per_μm_eV": 2.1, "direct_absorption_at_589_nm_per_μm": 10, "efficiency_of_an_ideal_solar_cell_0.5_μm_thick_by_direct_absorption_percent": 24.3}, "structure": {"cell": {"a": 7.192, "b": 3.848, "c": 11.373, "beta": 105.83}, "sites": [["Na", "2e", 0.223, 0.25, 0.2566], ["Bi", "2e", 0.6434, 0.25, 0.153], ["Ge", "2e", 0.1489, 0.25, 0.5606], ["S", "2e", 0.0593, 0.25, 0.7424], ["S", "2e", 0.622, 0.25, 0.3906], ["S", "2e", 0.6386, 0.25, 0.8952]], "relaxed_in": "r²SCAN+rVV10", "starting_structure": "a calculated one from the Alexandria database"}, "ground_state": {"method": "r²SCAN+rVV10", "program": "dft", "energy_above_hull_meV_per_atom": 82, "magnetic_order": "none"}, "notes_on_the_results": {"notes": ["Every transition is moved up by 0.33 eV, which without the coupling would make the least direct gap 1.88 eV, as in HSE06. The coupling narrows r²SCAN's least direct gap by 0.30 eV, to 1.25 eV, which the shift makes 1.58 eV. It narrows r²SCAN's band gap by 0.27 eV, and the same change turns the 1.59 eV in HSE06 into 1.32 eV.", "Some polarisation reaches 1 per μm at 1.58 eV, and at 1.67 eV all of them do, a spread of 0.09 eV. The first polarisation lies at 38° from c and the last at 24° from a, 88° apart.", "Up to 9 eV, the mean ε₂, smoothed by 0.1 eV, has peaks of 12 at 4.3 eV and 10 at 5.4 eV.", "Light of 589 nm lies above the direct gap, so the index there is the real part of a complex one, which we haven't tested and which can change fast with the wavelength. The mean index rises by 0.0840 from 656 to 486 nm, for an Abbe number of 30.0, which doesn't count, since the crystal absorbs at or near those wavelengths.", "The mean indices, the absorption, its onsets and the efficiency are from n and k averaged over the three principal polarisations, whose permittivities are the eigenvalues of the complex tensor. The electronic permittivity is the mean of those eigenvalues in the static limit, and so needn't be the mean index squared. At 589 nm the three polarisations have indices of 2.96, 3.51 and 4.09, and coefficients 4πk/λ of 2.9, 14 and 13 per μm. The onsets that are given for single polarisations are for linear ones, which needn't be these. Where the polarisations differ much, a real film or powder can be far from their mean, depending on its grains' size and orientation.", "Sunlight (AM1.5G) offers 35.5 mA/cm² above the band gap of 1.32 eV, of which a film 500 nm thick on a mirror, with no reflection at its front, absorbs 26.1 by direct transitions. With only the radiative loss of a perfect absorber with that gap, a film's efficiency would be 24.3%.", "Without the coupling, by the same functional and shift, absorption would reach 1 per μm at 1.88 eV, which is 0.29 eV above its band gap of 1.59 eV; the spread between polarisations would be 0.35 eV; at 589 nm the absorption would be 9.8 per μm and the index 3.41; a film's efficiency would be 20.5%."]}, "run_times": {"this_property": ["r²SCAN single point, 2 runs (12 atoms): 11 s (36 k-points) and 32 s (144 k-points) on 4 vCPUs (Intel Xeon).", "r²SCAN single point with band energies, 3 runs (12 atoms, 36 k-points): from 8 s (bands at 57 k-points) to 14 s (bands at 93 k-points) on 16 vCPUs (Intel Xeon), summing to 35 s.", "HSE06 single point with band energies (12 atoms, 48 k-points, bands at 5 k-points): 25 s on 16 vCPUs (Intel Xeon).", "r²SCAN+SOC single point with band energies (12 atoms, 36 k-points, with a search for the band edges over many further k-points): 16 s on 16 vCPUs (Intel Xeon).", "r²SCAN+SOC single point with independent-particle optics (12 atoms, 150 k-points, 1,200-point k-mesh for the optics, 224 bands): 11 min on 16 vCPUs (Intel Xeon).", "r²SCAN single point with independent-particle optics (12 atoms, 150 k-points, 1,200-point k-mesh for the optics, 112 bands): 63 s on 16 vCPUs (Intel Xeon).", "r²SCAN single point with independent-particle optics (12 atoms, 60 k-points, 30-point k-mesh for the optics, 112 bands, k·p interpolation between the k-points): 82 s on 4 vCPUs (Intel Xeon).", "Together these used 3.8 vCPU-hours."]}}